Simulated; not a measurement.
{"fragment": "Ni(tmeda)", "formula": "NiC6H16N2", "abbreviations": {"tmeda": "tetramethylethylenediamine, C6H16N2"}, "face": "Ni₂Al₃(10-11)", "about": "Part of a network of reactions for the thermal atomic layer deposition of Ni2Al3 on itself. The slab was cut from the crystal at rev-vdW-DF2's lattice (a = 4.023, c = 4.895 Å), and is 8.5 Å thick, with its lowest 56% of atoms held and Al outermost. In rev-vdW-DF2 it had the lowest surface energy of 27 endings of 9 low-index faces that aren't polar, each in its smallest cell, at chemical potentials midway between those of the film's equilibria with its two neighbouring solids. In rev-vdW-DF2's tests of this slab with Cl, CO and an adatom, a finer k-mesh than the energies' moved an energy of adsorption by up to 0.01 eV (0.9%), a wider cell (where the site was the same) by 0.01 eV (0.9%), and more held layers by 0.04 eV (2.9%), where the percentages are of those energies' mean size.", "method": "Plane-wave PAW DFT. rev-vdW-DF2 made the structures and vibrations, from starts that learned potentials proposed, and r²SCAN+rVV10, optB88-vdW and RPBE are single points on those structures. optB88-vdW is close kin to rev-vdW-DF2, so their agreement shows little, and RPBE has no dispersion, so it binds large fragments too weakly. A star marks what is adsorbed. Each fragment is alone in its cell on a clean face, where a film that grows is crowded and rough. Energies are electronic, with no zero-point energy unless they say so. The slab is Al60Ni30, with its lowest 50 atoms held, in a cell of 1.21 nm² by 27.5 Å, with a dipole correction. Its k-mesh is 2×2 shifted for structures and 3×3 for energies, which are extrapolated from a Gaussian smearing of 0.2 eV. Each energy had a search for lower electronic states. rev-vdW-DF2's also tested for a magnet, and the other methods have spin only where it found one. Free molecules and solids were relaxed in rev-vdW-DF2 too, in cells and meshes of their own, and each method has one cutoff for them and the slab. Atoms count as bonded within 1.22 times the sum of their covalent radii plus 0.1 Å, and hollows of different stacking aren't told apart. Wavenumbers are with the slab held still, so by the reduced mass the stretch of a bond to one of its atoms is too low, by up to about half where that atom is much the lighter.", "search": "The learned potential PET-MAD relaxed 112 starts, which were made by docking it at random sites. It then tried 96 changes to the lowest. Another learned potential relaxed 144 more starts. DFT relaxed 4 of the proposed structures.", "known_errors": ["Against 9 binding energies of H, O and small molecules on Ru, Rh and Ir, derived from measurements, the mean absolute error was 0.33 eV (29% of the mean size) in rev-vdW-DF2, 0.49 (43%) in r²SCAN+rVV10, 0.33 (29%) in optB88-vdW and 0.29 (25%) in RPBE. In rev-vdW-DF2, all of them were too strong. RPBE's error is mostly that of NH₃ and two alkanes, which it binds too weakly or not at all. In rev-vdW-DF2, 7 differences between them of over 0.2 eV (0.61 on average) were 25% off, and 100% had the right sign. So rev-vdW-DF2 missed our pass mark (0.2 eV and 25%, with differences under 50% off and 85% right in sign). Trends between faces are barely tested. No measured case had a halogen, a precursor or a large ligand, or was on Mo or a compound.", "In all 26 whole reactions that were checked against tabulated enthalpies (of metal halides, carbonyls and RuO₄), all four methods put the way from the gaseous precursor to the film too far uphill, by a mean 1.6 to 1.9 eV a molecule (47% to 57% of the mean size). Their spread doesn't show this error, and how it's shared among the steps is unknown.", "A random 75 early fragments were searched again, about three times as hard and from another seed. In rev-vdW-DF2 that found a state over 0.1 eV lower (3% of a mean formation energy) in 6 of them, by at most 0.8 eV. The larger ones among them had had about 50 to 65 starts on PET-MAD, where later ones have 112."], "formation_energy_eV": {"reaction": "Ni(solid) + 6 CH4(g) + 2 NH3(g) → Ni(tmeda)* + 7 H2(g)", "rev-vdW-DF2": 3.85, "r²SCAN+rVV10": 4.54, "optB88-vdW": 3.67, "RPBE": 6.47, "range": "2.80 eV, 60% of their mean size (0.87 eV without RPBE)", "signs": "agree"}, "in_rev-vdW-DF2": {"bonded": "Ni to 4 Al", "bonds_to_the_slab_Å": {"Ni1–Al(s)": [2.38, 2.4, 2.49, 2.49]}, "own_bonds_Å": {"Ni1–N6": 2.18, "C2–N6": 1.48, "N6–C7": 1.48, "N6–C11": 1.48, "C11–C14": 1.51, "Ni1–N17": 2.2, "C14–N17": 1.48, "N17–C18": 1.48, "N17–C22": 1.48}, "bader_charge_e": -1.38, "bader_charges_e": {"Ni1": -1.38, "C2": 0.29, "N6": -0.94, "C7": 0.29, "C11": 0.31, "C14": 0.31, "N17": -0.94, "C18": 0.29, "C22": 0.29}, "work_function_eV": {"clean": 3.87, "with_it": 2.53}, "largest_move_of_a_slab_atom_Å": 0.15, "wavenumbers_cm-1": "43 50 65 67 110 128 136 167 176 186 208 237 246 267 290 296 303 366 377 430 444 454 462 582 763 787 922 935 987 992 1002 1027 1057 1076 1079 1107 1139 1161 1195 1219 1222 1265 1268 1334 1370 1384 1386 1407 1410 1417 1419 1420 1424 1434 1436 1439 1441 1446 1451 2866 2867 2868 2872 2874 2884 2964 2965 2974 2976 2981 2996 3011 3014 3034 3034", "poses_and_their_eV_above_it_on_the_structures_mesh": [["Ni to 4 Al", 0.0], ["Ni to 4 Al", 0.11]], "structure_Å": "Ni1 0.00 0.00 1.58; C2 0.64 2.67 3.09; H3 0.93 3.17 4.03; H4 1.28 3.06 2.28; H5 -0.41 2.90 2.86; N6 0.81 1.21 3.21; C7 2.25 0.92 3.38; H8 2.63 1.40 4.30; H9 2.80 1.31 2.51; H10 2.43 -0.16 3.43; C11 0.04 0.75 4.39; H12 0.53 1.11 5.32; H13 -0.95 1.22 4.34; C14 -0.08 -0.76 4.41; H15 -0.60 -1.08 5.33; H16 0.92 -1.22 4.42; N17 -0.79 -1.25 3.21; C18 -2.25 -1.02 3.35; H19 -2.47 0.05 3.41; H20 -2.63 -1.54 4.25; H21 -2.76 -1.41 2.46; C22 -0.55 -2.70 3.10; H23 0.51 -2.89 2.88; H24 -0.84 -3.22 4.04; H25 -1.16 -3.12 2.28; Al(s) 1.73 -1.04 0.13; Al(s) -1.74 1.06 0.14; Al(s) 0.89 1.50 -0.06; Al(s) -0.89 -1.46 -0.06"}, "run_times": ["a search for a fragment's poses with the learned potential PET-MAD (115 atoms): 895 s on 16 vCPUs (AMD EPYC).", "relaxations with a learned potential, and not DFT (115 atoms): 24 s on one shared H100.", "rev-vdW-DF2 relaxation of a slab, 5 runs (90 to 115 atoms): 31 to 507 s each on 16 vCPUs (AMD EPYC, Intel Xeon).", "rev-vdW-DF2 single point on a slab, with a search for lower electronic states, 3 runs (90 to 115 atoms): 22 to 587 s each on 16 vCPUs (AMD EPYC, Intel Xeon).", "r²SCAN+rVV10 single point on a slab, with a search for lower electronic states, 2 runs (90 to 115 atoms): 161 to 209 s each on 16 vCPUs (AMD EPYC, Intel Xeon).", "optB88-vdW single point on a slab, with a search for lower electronic states, 2 runs (90 to 115 atoms): 115 to 123 s each on 16 vCPUs (Intel Xeon).", "RPBE single point on a slab, with a search for lower electronic states, 2 runs (90 to 115 atoms): 57 to 205 s each on 16 vCPUs (Intel Xeon).", "rev-vdW-DF2 force constants of an adsorbate by finite differences in the DFT code, 5 runs (115 atoms): 406 to 793 s each on 16 vCPUs (AMD EPYC, Intel Xeon)."]}